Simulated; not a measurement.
{"formula": "AlGeO3", "space_group": "P-31m", "property": "infrared spectrum", "method": {"name": "r²SCAN, from the harmonic vibrations at Γ and the Born charges", "program": "dft", "known_error": "In our tests of r²SCAN on 200 measured infrared and Raman lines of 41 crystals, half of the frequencies were within 1.6% and nine in ten within 7%, soft ones worst, but no intensity was compared with a measurement."}, "notes": ["By symmetry, the optical modes are 3A1g + 5Eg, seen in Raman spectra alone; 3A2u + 4Eu, seen in infrared spectra alone; and A1u + 2A2g, seen in neither.", "Only a few kinds of bond are examined in naming a mode's motion, so it may also stretch others.", "The lines are at their harmonic, transverse frequencies. Stability away from Γ wasn't calculated. Intensities are areas, averaged over directions and for a mole of the formula as it's written. A relative one has the largest as 100, and is null where symmetry forbids the line. Brackets give the direction of the field that is absorbed. Only the main shares of the kinetic energy are given.", "The remaining notes are on the crystal's structure and ground state.", "The gap in r²SCAN is typically 20 to 30% too narrow, by our tests."], "structure": {"cell": {"a": 4.822, "c": 5.785}, "sites": [["Al", "2c", "1/3", "2/3", 0], ["Ge", "2e", 0, 0, 0.2916], ["O", "6k", 0.3446, 0, 0.1798]], "relaxed_in": "r²SCAN", "starting_structure": "a calculated one from the Open Quantum Materials Database"}, "values": {"infrared_active_lines": 7, "strongest_line_cm-1": 558, "its_intensity_km_per_mol": 1325, "total_intensity_km_per_mol": 3861, "highest_polar_longitudinal_frequency_cm-1": 855, "lines": [{"frequency_cm-1": 202, "symmetry": "Eg", "relative_intensity": null, "raman_active": true, "kinetic_energy": "Ge 72%, O 28%"}, {"frequency_cm-1": 230, "symmetry": "A2u (∥ c)", "relative_intensity": 20, "raman_active": false, "kinetic_energy": "O 49%, Ge 44%"}, {"frequency_cm-1": 286, "symmetry": "A2g", "relative_intensity": null, "raman_active": false, "kinetic_energy": "Al 90%"}, {"frequency_cm-1": 321, "symmetry": "Eg", "relative_intensity": null, "raman_active": true, "kinetic_energy": "O 80%"}, {"frequency_cm-1": 330, "symmetry": "Eu (⊥ c)", "relative_intensity": 4, "raman_active": false, "kinetic_energy": "O 63%, Ge 28%"}, {"frequency_cm-1": 353, "symmetry": "A1g", "relative_intensity": null, "raman_active": true, "kinetic_energy": "Ge 91%"}, {"frequency_cm-1": 405, "symmetry": "Eu (⊥ c)", "relative_intensity": 17, "raman_active": false, "kinetic_energy": "Al 47%, O 42%"}, {"frequency_cm-1": 477, "symmetry": "Eg", "relative_intensity": null, "raman_active": true, "kinetic_energy": "O 78%, Al 18%"}, {"frequency_cm-1": 501, "symmetry": "A1g", "relative_intensity": null, "raman_active": true, "kinetic_energy": "O 97%"}, {"frequency_cm-1": 537, "symmetry": "Eg", "relative_intensity": null, "raman_active": true, "kinetic_energy": "Al 75%, O 19%", "motion": "stretches Al–O"}, {"frequency_cm-1": 542, "symmetry": "A2u (∥ c)", "relative_intensity": 20, "raman_active": false, "kinetic_energy": "Al 65%, O 31%"}, {"frequency_cm-1": 544, "symmetry": "A2g", "relative_intensity": null, "raman_active": false, "kinetic_energy": "O 90%", "motion": "stretches Al–O"}, {"frequency_cm-1": 558, "symmetry": "Eu (⊥ c)", "relative_intensity": 100, "raman_active": false, "kinetic_energy": "O 73%, Al 25%", "motion": "stretches Al–O"}, {"frequency_cm-1": 593, "symmetry": "A1u", "relative_intensity": null, "raman_active": false, "kinetic_energy": "O 100%", "motion": "stretches Al–O"}, {"frequency_cm-1": 674, "symmetry": "Eu (⊥ c)", "relative_intensity": 78, "raman_active": false, "kinetic_energy": "O 89%", "motion": "stretches Ge–O"}, {"frequency_cm-1": 692, "symmetry": "A2u (∥ c)", "relative_intensity": 52, "raman_active": false, "kinetic_energy": "O 88%", "motion": "stretches Al–O and Ge–O"}, {"frequency_cm-1": 768, "symmetry": "Eg", "relative_intensity": null, "raman_active": true, "kinetic_energy": "O 94%", "motion": "stretches Ge–O"}, {"frequency_cm-1": 821, "symmetry": "A1g", "relative_intensity": null, "raman_active": true, "kinetic_energy": "O 94%", "motion": "stretches Ge–O"}]}, "ground_state": {"method": "r²SCAN", "program": "dft", "energy_above_hull_meV_per_atom": 19, "magnetic_order": "none"}, "notes_on_the_results": {"notes": ["The Born charges, as means over directions and each element's atoms, are 3.15 for Al, 2.85 for Ge and −2.00 for O. A line's dipole needn't follow from the mean Born charges, since their principal values run from −2.95 to −1.39 for O."]}, "run_times": {"this_property": ["r²SCAN DFPT Γ-point phonons, permittivity and Born charges with their ground state (10 atoms, 81 k-points, further k-points of its own for the field's response): 22 s on 4 vCPUs (AMD EPYC 9R45)."]}}